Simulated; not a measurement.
{"formula": "CaCrF5", "space_group": "Immm", "property": "band gap and magnetic moments under pressure", "method": {"name": "r²SCAN+U (U = 1 eV on Cr), from cells of slightly less and more volume with the shape and atoms relaxed, at 0 K", "program": "dft", "known_error": "In our tests of r²SCAN on nine mostly stiff crystals without moments, the gap's dE/d ln V was on average 1.0 eV from the measured one and its dE/dP 7 meV per GPa, though a soft crystal's error per GPa can be many times that, and those tests say nothing of a magnet's slopes."}, "notes": ["The remaining notes are on the crystal's structure and ground state.", "In our tests on five chlorides and bromides, the gap in r²SCAN with a U was up to 1.5 eV too narrow. We have tested no fluoride, whose gap may be several eV too narrow.", "r²SCAN+U can choose the wrong magnetic order, or give one to a crystal that really has none."], "caution": "Some of these results are doubtful; see the notes after them.", "values": {"gap_slope_with_pressure_meV_per_GPa": 16.8, "gap_slope_with_log_volume_eV": -1.38, "least_direct_gap_slope_with_log_volume_eV": -1.4, "log_moment_slope_with_log_volume": 0.05, "hydrostatic_bulk_modulus_GPa": 82.3}, "structure": {"cell": {"a": 3.827, "b": 6.511, "c": 8.138}, "sites": [["Ca", "2a", 0, 0, 0], ["Cr", "2c", 0.5, 0.5, 0], ["F", "2d", 0.5, 0, 0.5], ["F", "4h", 0, 0.2949, 0.5], ["F", "4i", 0, 0, 0.2687]], "relaxed_in": "r²SCAN+U (U = 1 eV on Cr)", "starting_structure": "a calculated one from the Alexandria database"}, "ground_state": {"method": "r²SCAN+U", "program": "dft", "energy_above_hull_meV_per_atom": 23, "band_gap_eV": 3.49, "magnetic_order": "antiferromagnetic"}, "notes_on_the_results": {"notes": ["With 2% less and more volume (steps of 0.02 in ln V), and the shape and atoms relaxed, in the same magnetic order, the pressure changes by +1.72 and −1.57 GPa, which is a bulk modulus of 82.3 GPa. Each 1% of volume changes a by 0.21%, b by 0.52% and c by 0.27%.", "The r²SCAN+U gap changes by +28 meV when squeezed and by −28 meV when stretched, so dE/d ln V is −1.38 eV and dE/dP is 16.8 meV per GPa.", "The least direct gap changes by +28 meV when squeezed and by −28 meV when stretched, so its dE/d ln V is −1.40 eV and its dE/dP is 17.1 meV per GPa.", "The integral of the spin density's size, which is 0.44 μB per atom, changes by −0.11% when squeezed and by +0.11% when stretched, so d ln m/d ln V is 0.05.", "Its elastic constants didn't settle whether the structure is mechanically stable, and these results are for it with its symmetry kept.", "The remaining notes are on the crystal's structure and ground state.", "Another structure of this formula, a measured one (COD 1525475) in space group C2/c, lies 16 meV per atom below the crystal."]}, "run_times": {"this_property": ["r²SCAN+U relaxation in a fixed cell, 7 runs (14 atoms, 180 k-points, spin-polarised): from 12 s to 36 s (both of those: 3 steps) on 16 vCPUs (Intel Xeon), summing to 2.3 min.", "r²SCAN+U single point with band energies, 3 runs (14 atoms, 180 k-points, bands at 49 k-points, spin-polarised): 17 to 22 s each on 16 vCPUs (Intel Xeon), summing to 60 s.", "Together these used 52 vCPU-minutes."]}}